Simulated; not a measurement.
{"formula": "K2LiPO4", "space_group": "C2/m", "property": "band gap", "method": {"name": "HSE06, without phonons or spin–orbit coupling, but for the values that name the coupling", "program": "dft"}, "structure": {"cell": {"a": 8.097, "b": 7.445, "c": 7.279, "beta": 90.08}, "sites": [["K", "4g", 0, 0.2189, 0], ["K", "4i", 0.2985, 0, 0.3152], ["Li", "4h", 0, 0.1847, 0.5], ["P", "4i", 0.285, 0, 0.7381], ["O", "4i", 0.1085, 0, 0.6546], ["O", "4i", 0.2744, 0, 0.9499], ["O", "8j", 0.1216, 0.3307, 0.3282]], "relaxed_in": "r²SCAN", "starting_structure": "a guess, made by putting other elements into another crystal's structure, and relaxing or resizing it with learned potentials"}, "values": {"band_gap_eV": 6.77, "gap_type": "direct", "valence_top_at": "Γ", "conduction_bottom_at": "Γ", "least_direct_gap_eV": 6.77, "band_gap_with_spin_orbit_eV": 6.77}, "ground_state": {"method": "r²SCAN", "program": "dft", "energy_above_hull_meV_per_atom": 0, "band_gap_eV": 5.73, "magnetic_order": "none"}, "notes_on_the_results": {"notes": ["Spin–orbit coupling doesn't change the gap in r²SCAN on this structure, and so is taken not to change HSE06's."], "on_the_method": {"known_error": "In our tests on 19 crystals other than halides to which it gave over 6 eV, HSE06 missed the measured gap, mostly an edge of absorption, by 0.65 eV on average, and was usually too narrow."}}, "run_times": {"this_property": ["HSE06 single point with band energies (16 atoms, 30 k-points, bands at 4 k-points): 21 s on 16 vCPUs (Intel Xeon).", "r²SCAN+SOC single point with band energies (16 atoms, 45 k-points, with a search for the band edges over many further k-points): 18 s on 16 vCPUs (Intel Xeon).", "Together these used 10 vCPU-minutes.", "Of these, the runs added for a study of the band edges with spin–orbit coupling (methods run: r²SCAN+SOC) used 4.8 vCPU-minutes.", "A calculation may also rest on runs that weren't added for it."]}}